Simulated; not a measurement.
{"formula": "PbO2", "space_group": "P4_2/mnm", "property": "Seebeck coefficient against doping and temperature", "of": {"carriers": "holes"}, "method": {"name": "Boltzmann equation at a constant relaxation time, on HSE06's bands with spin–orbit coupling, as our own script fitted them to its levels and r²SCAN's", "program": "The DFT code and BoltzTraP2 26.3.1", "known_error": "In our tests on five undoped semimetals at 300 K, it had the wrong sign in two, and missed the measured coefficients by 8 to 79 μV/K, while it gave another, Fe₂VAl, a false gap of about 1 eV. In later tests with the DFT code on ScAs and WSi₂, whose bands overlap by over 1 eV, it had the right signs, and missed their small coefficients by up to 7 μV/K. In our tests on 16 doped crystals with gaps under 1 eV in r²SCAN, it missed 66 measured coefficients by 20 μV/K in the median, and nine in ten by under 70."}, "notes": ["BoltzTraP2 interpolated the bands from 707 k-points that symmetry leaves distinct, and misses further points near the edges by about 2 meV.", "The undoped values hang on the gap, and the coefficient above all on the assumption that electrons and holes have the same relaxation time.", "Each mass is that of one parabolic band with as many holes and the same conductivity or Seebeck coefficient. Those are of the holes alone, and count the undoped crystal's own among them.", "The values without an axis are for grains of all orientations side by side.", "While one sign of carrier conducts, the coefficient depends on how the relaxation time changes with energy, and not on its length. The second set of values has scattering in proportion to the density of states, which in doped crystals missed measurements by more, nearly always falling short, and sometimes had the wrong sign.", "Doping only moves the Fermi level in the static crystal's bands, which is crude at 10²¹ per cm³. Phonon drag and polarons are left out, and whether the crystal can be so doped or so heated isn't calculated."], "caution": "Some of these results are doubtful; see the notes after them.", "structure": {"cell": {"a": 4.987, "c": 3.403}, "sites": [["Pb", "2a", 0, 0, 0], ["O", "4f", 0.3073, 0.3073, 0]], "relaxed_in": "r²SCAN", "starting_structure": "a calculated one from the Open Quantum Materials Database"}, "values": {"net_doping_per_cm3": [1e+18, 1e+19, 1e+20, 1e+21], "seebeck_coefficient_microvolt_per_K": {"300 K": [-39, 152, 289, 128], "600 K": [-32, 2, 242, 196], "900 K": [-29, -15, 127, 228]}, "seebeck_coefficient_with_scattering_by_density_of_states_microvolt_per_K": {"300 K": [-124, -168, -178, 80], "600 K": [-85, -95, -152, -65], "900 K": [-69, -74, -106, -163]}, "seebeck_coefficient_by_axis_microvolt_per_K": {"a": {"300 K": [1, 211, 291, 127], "600 K": [0, 44, 275, 195], "900 K": [0, 18, 175, 229]}, "c": {"300 K": [-110, -6, 275, 135], "600 K": [-85, -74, 126, 201], "900 K": [-75, -71, 10, 224]}}, "conductivity_over_relaxation_time_1e18_per_ohm_m_s": {"300 K": [0.71, 0.63, 2.9, 28], "600 K": [3.2, 3.0, 3.8, 27], "900 K": [6.5, 6.3, 6.1, 25]}, "conductivity_over_relaxation_time_by_axis_1e18_per_ohm_m_s": {"a": {"300 K": [0.68, 0.69, 3.7, 36], "600 K": [3.0, 2.9, 4.5, 34], "900 K": [6.1, 5.9, 6.5, 31]}, "c": {"300 K": [0.78, 0.52, 1.4, 13], "600 K": [3.6, 3.2, 2.5, 14], "900 K": [7.4, 7.0, 5.3, 13]}}, "undoped_seebeck_coefficient_microvolt_per_K": {"300 K": -58, "600 K": -35, "900 K": -30}, "undoped_seebeck_coefficient_with_scattering_by_density_of_states_microvolt_per_K": {"300 K": -117, "600 K": -84, "900 K": -69}, "undoped_seebeck_coefficient_by_axis_microvolt_per_K": {"a": {"300 K": -25, "600 K": -4, "900 K": -2}, "c": {"300 K": -115, "600 K": -86, "900 K": -76}}, "undoped_conductivity_over_relaxation_time_1e18_per_ohm_m_s": {"300 K": 0.76, "600 K": 3.2, "900 K": 6.5}, "undoped_conductivity_over_relaxation_time_by_axis_1e18_per_ohm_m_s": {"a": {"300 K": 0.71, "600 K": 3.0, "900 K": 6.1}, "c": {"300 K": 0.85, "600 K": 3.7, "900 K": 7.5}}, "undoped_carriers_of_each_sign_per_cm3": {"300 K": 3.4e+18, "600 K": 1.5e+19, "900 K": 3.3e+19}, "fermi_level_below_the_valence_band_top_eV": {"300 K": [-0.11, -0.08, -0.02, 0.07], "600 K": [-0.2, -0.18, -0.1, 0.04], "900 K": [-0.29, -0.28, -0.19, -0.01]}, "conductivity_mass_in_electron_masses": {"300 K": [0.98, 0.98, 0.98, 1.0], "600 K": [1.0, 1.0, 1.0, 1.0], "900 K": [1.1, 1.1, 1.1, 1.1]}, "seebeck_mass_in_electron_masses": {"300 K": [4.7, 4.7, 4.7, 4.9], "600 K": [4.7, 4.7, 4.7, 4.7], "900 K": [4.6, 4.6, 4.6, 4.5]}, "highest_power_factor_over_relaxation_time_1e10_W_per_m_K2_s": {"300 K": 46, "600 K": 100, "900 K": 130}, "doping_at_that_power_factor_per_cm3": {"300 K": 1e+21, "600 K": 1e+21, "900 K": 1e+21}, "seebeck_coefficient_at_that_power_factor_microvolt_per_K": {"300 K": 128, "600 K": 196, "900 K": 228}, "gap_of_these_bands_eV": 0.07}, "ground_state": {"method": "r²SCAN", "program": "dft", "energy_above_hull_meV_per_atom": 0, "magnetic_order": "none"}, "notes_on_the_results": {"notes": ["The bands are r²SCAN's, corrected by a fit to HSE06's own levels at 84 k-points. Near the edges the fit misses a point that is left out of it by about 14 meV, on average.", "The bands have a gap of 0.07 eV, against next to no gap or overlap in r²SCAN with spin–orbit coupling. A narrow gap or an overlap can change much with the method, and these results with it.", "Within 0.3 eV of their top, the valence bands have maxima at R (one valley, shared by 2 bands), at R (one valley, shared by 2 bands), at a point near k = (0, 0, 0.04) (2 valleys, 0.10 eV lower) and at a point near k = (0, 0, 0.08) (2 valleys, 0.15 eV lower). Here k is in the reciprocal axes of the conventional cell. Valleys with a barrier of under 15 meV between them count as one.", "If the real crystal has a gap, even HSE06 may leave it too narrow or closed, since the structure was relaxed without one, which can move the bonds that set it.", "The undoped crystal's own electrons and holes change the coefficient by 10 μV/K or more up to 10²⁰ per cm³ at 300 K, up to 10²⁰ at 600 K and up to 10²¹ at 900 K, and the second set's often at heavier doping and lower temperature too. Those values, of which some even have their sign reversed, hang on the gap, and on giving electrons and holes the same relaxation time.", "The highest power factor is sought among the dopings of 10¹⁷ to 10²¹ per cm³ that give the coefficient the carriers' own sign, and leave the Fermi level within 0.5 eV of the gap. At 300, 600 and 900 K it is still rising at one of those limits.", "The remaining notes are on the crystal's structure and ground state.", "The crystal's relaxation began in space group Pnnm with 6 atoms in the primitive cell, and ended within 0.03 Å of the higher symmetry of space group P4_2/mnm.", "The ground state's bands, in r²SCAN, touch or overlap only slightly, and that functional can close a real gap."]}, "run_times": {"this_property": ["r²SCAN+SOC single point with band energies, 8 runs (6 atoms, 588 k-points): from 5 s (bands at 28 k-points) to 23 s (bands at 213 k-points) on 16 vCPUs, summing to 95 s.", "Gaussian-process model of a hybrid's correction to the bands, 4 runs: 3 to 5 s each on 4 vCPUs (AMD EPYC), summing to 14 s.", "HSE06+SOC single point with band energies, 3 runs (6 atoms, 108 k-points, light settings): from 22 s (bands at 17 k-points) to 35 s (bands at 22 k-points) on 16 vCPUs (AMD EPYC), summing to 81 s.", "BoltzTraP2, band interpolation and Boltzmann transport (6 atoms, 7 bands, 707 irreducible k-points): 40 s on 4 vCPUs (AMD EPYC).", "BoltzTraP2, band interpolation and search for valleys (6 atoms, 7 bands, 707 irreducible k-points): 33 s on 4 vCPUs (AMD EPYC).", "Together these used 53 vCPU-minutes."]}}